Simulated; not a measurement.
{"formula": "HfFePt2", "space_group": "I4/mmm", "property": "plasma frequency and Fermi velocity", "method": {"name": "r²SCAN", "program": "The DFT code and BoltzTraP2 26.3.1", "known_error": "In our tests on 28 metals, its plasma frequencies missed the measured ones by 13% in the median and were mostly too high, most of all in the magnets Fe and FeSn, at 1.7 and 2.6 times the measured."}, "notes": ["BoltzTraP2 interpolated the bands from 301 irreducible k-points. The sums over the Fermi surface are at 300 K, without spin–orbit coupling. The plasma frequency is Drude's, unscreened. All electrons are taken to have one mean free path λ, which isn't calculated. Correlations that make electrons heavier are left out.", "These are the figures of the magnetic order that is given, and can change much with that order.", "The remaining notes are on the crystal's structure and ground state.", "r²SCAN puts the magnetic metals Cr, Fe and Co too low in energy beside many of their compounds, so one that has been made can seem unstable, most of all where that element is among its competing phases.", "r²SCAN can give a metal moments that are too large, or that the real one lacks, and can choose the wrong order."], "structure": {"cell": {"a": 3.977, "c": 7.902}, "sites": [["Hf", "2a", 0, 0, 0], ["Fe", "2b", 0, 0, 0.5], ["Pt", "4d", 0, 0.5, 0.25]], "relaxed_in": "r²SCAN", "starting_structure": "a calculated one from the Alexandria database"}, "values": {"plasma_frequency_eV": 5.08, "rms_fermi_velocity_1e5_m_per_s": 5.9, "resistivity_times_mean_free_path_1e-16_ohm_m2": 12.3, "lowest_plasma_frequency_eV": 4.49, "highest_plasma_frequency_eV": 6.09, "resistivity_times_mean_free_path_along_best_axis_1e-16_ohm_m2": 9.29, "resistivity_times_mean_free_path_along_worst_axis_1e-16_ohm_m2": 14.7, "spin_polarisation_of_current_percent": -8}, "ground_state": {"method": "r²SCAN", "program": "dft", "energy_above_hull_meV_per_atom": 52, "magnetic_order": "ferromagnetic"}, "notes_on_the_results": {"notes": ["The plasma frequency is 4.49 eV in the ab plane and 6.09 along c, with a root mean square of 5.08.", "The resistivity times λ is 14.7 × 10⁻¹⁶ Ω m² in the ab plane and 9.29 along c, with a harmonic mean of 12.3.", "The mean plasma frequency is 3.44 eV for the majority spin and 3.73 eV for the minority spin, which add in squares. In these sums the two spins have 0.17 and 0.27 states per eV and atom, with root-mean-square velocities of 6.51 and 5.50 × 10⁵ m/s. With one relaxation time, the current's spin polarisation is 8%, in favour of the minority spin."]}, "run_times": {"this_property": ["r²SCAN single point with band energies, 3 runs (4 atoms, 3,456 k-points, spin-polarised): from 18 s (bands at 114 k-points) to 28 s (bands at 301 k-points) on 16 vCPUs, summing to 69 s.", "BoltzTraP2, band interpolation and Boltzmann transport, 2 runs (4 atoms, 7 bands): 19 s (114 irreducible k-points) and 21 s (301 irreducible k-points) on 4 vCPUs (Intel Xeon).", "Together these used 21 vCPU-minutes."]}}